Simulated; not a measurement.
{"formula": "BaLaCuS3", "space_group": "Pnma", "property": "surface energy and band edges", "of": {"face": "(0 0 1)", "termination": "Ba, with S at 0.81 Å beneath it as cut"}, "method": {"name": "r²SCAN on a slab, with HSE06 for the band edges that are marked so", "program": "dft", "known_error": "In our tests on ten faces, ionisation energies were on average 0.4 eV off in HSE06 and 0.8 in r²SCAN, and up to 1.1 and 1.7 too low (MgO), and seven faces' affinities 0.3 and 0.4 eV off on average, and up to 0.9 and 1.2; the surface energy is untested."}, "notes": ["Those differ slightly, which adds to the error of any difference between the runs, and can by itself fail a check.", "The band edges are the crystal's own, and leave out the face's states in the gap.", "The cut isn't flat, but goes round some atoms.", "The cut breaks 12.4 Ba–S (3.15 to 3.19 Å) and 4.1 La–S (3.08 Å) bonds per nm², for the two new faces together.", "The slab is bare and stoichiometric. A learned potential (PET-OMat) chose its cut and starting positions, from which r²SCAN relaxed it, with its middle held. A reconstruction may have been missed.", "The remaining notes are on the crystal's structure and ground state.", "r²SCAN puts Cu's and Ag's filled d levels too high, so such a compound's gap is typically 0.6 to 1.1 eV too narrow, and can close."], "structure": {"cell": {"a": 11.365, "b": 4.244, "c": 11.833}, "sites": [["Ba", "4c", 0.183, 0.25, 0.0086], ["La", "4c", 0.011, 0.25, 0.6814], ["Cu", "4c", 0.2533, 0.25, 0.2918], ["S", "4c", 0.1124, 0.25, 0.4402], ["S", "4c", 0.2747, 0.25, 0.7055], ["S", "4c", 0.4483, 0.25, 0.3497]], "relaxed_in": "r²SCAN", "starting_structure": "a calculated one from the Materials Project", "slab": {"atoms": 48, "thickness_A": 23.7, "surface_cell": {"a": 4.24, "b": 11.37, "gamma": 90.0}}}, "values": {"surface_energy_J_per_m2": 0.69, "ionisation_energy_eV": 2.77, "electron_affinity_eV": 1.5, "ionisation_energy_hse06_eV": 3.29, "electron_affinity_hse06_eV": 1.37, "gap_at_face_eV": 1.11, "filled_surface_states_above_valence_top_eV": 0.16, "tensile_surface_stress_averaged_over_directions_N_per_m": 0.4, "outer_atoms_move_out_from_slab_middle_A": {"Ba": -0.35}}, "ground_state": {"method": "r²SCAN", "program": "dft", "energy_above_hull_meV_per_atom": 0, "magnetic_order": "none"}, "run_times": {"this_property": ["The learned potential PET-OMat, first guess at the structure, which DFT may not use (24 atoms): 8 s on 4 vCPUs (Intel Xeon).", "The learned potential PET-OMat, screening and relaxations of candidate slabs, 3 runs (at most 128 atoms): from 32 s (1 face) to 3.7 min (13 faces) on 16 vCPUs, summing to 4.9 min.", "r²SCAN relaxation in a fixed cell, 6 runs (cell with vacuum): from 20 s (24 atoms, 8 k-points, 5 steps) to 64 s (48 atoms, 12 k-points, 7 steps) on 16 vCPUs (AMD EPYC), summing to 4.0 min.", "r²SCAN single point, 5 runs (cell with vacuum): from 14 s (24 atoms, 21 k-points) to 52 s (72 atoms, 10 k-points) on 16 vCPUs (AMD EPYC), summing to 2.6 min.", "r²SCAN single point, 7 runs: from 26 s (24 atoms, 30 k-points) to 75 s (24 atoms, 10 k-points, cell with vacuum) on 4 vCPUs (AMD EPYC), summing to 4.3 min.", "r²SCAN single point with band energies, 3 runs (bands at 21 k-points, cell with vacuum): from 90 s (48 atoms, 21 k-points) to 2.8 min (48 atoms, 10 k-points) on 16 vCPUs, summing to 6.6 min.", "r²SCAN single point with band energies, 2 runs (24 atoms, bands at 1 k-point): 27 s (12 k-points) and 42 s (32 k-points) on 4 vCPUs (AMD EPYC).", "HSE06 single point (24 atoms, 32 k-points): 36 s on 32 vCPUs (AMD EPYC).", "HSE06 single point, 3 runs (cell with vacuum): from 9.2 min (24 atoms, 6 k-points) to 14 min (48 atoms, 3 k-points) on 16 vCPUs (AMD EPYC), summing to 37 min.", "Together these used 15 vCPU-hours.", "These runs were for 3 cuts of its faces together."]}}